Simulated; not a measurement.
{"material": "amorphous Zn₅₆Ge₃₀W₁₄ oxide", "nominal_atomic_percent": {"Ge": 11.63, "O": 61.24, "W": 5.43, "Zn": 21.71}, "how_its_cells_were_made": "The learned potential PET-MAD-S 1.6 cooled 6 melts of about 100 atoms (starting temperature 3000 to 3500 K) at 66 to 77 K/ps, with its pressure corrected to DFT's, to 45% of their starting temperature, and then to 300 K in a few ps. VASP, in r²SCAN+rVV10 without spin, then relaxed each glass's atoms and volume at 0 K. Springs kept the hot anions from pairing. So fast a quench leaves more disorder than a real glass has, and the composition may really crystallise or unmix.", "cell": "Number 4 of 6. One cell's values scatter about the glass's.", "atoms_in_the_cell": {"Ge": 11, "O": 62, "W": 6, "Zn": 22}, "structure": {"method": "A learned potential's quench, last relaxed in r²SCAN+rVV10 by our DFT code.", "cubic_cell_side_angstrom": 10.857, "positions_angstrom": {"Ge": [[9.4, 4.42, 10.76], [1.15, 6.29, 2.71], [5.35, 4.48, 4.79], [9.29, 0.94, 7.25], [3.71, 1.89, 3.58], [3.32, 8.74, 2.67], [0.04, 8.68, 3.9], [8.7, 3.85, 4.19], [7.88, 1.71, 0.55], [7.12, 10.23, 5.45], [1.13, 3.1, 2.6]], "O": [[8.37, 2.29, 7.87], [1.09, 1.37, 9.3], [7.88, 6.77, 3.96], [8.05, 8.09, 1.6], [10.15, 8.26, 5.4], [8.6, 3.25, 0.93], [5.19, 5.46, 6.23], [5.13, 2.92, 7.65], [1.75, 9.16, 9.16], [0.73, 3.02, 4.28], [10.61, 7.41, 2.66], [7.58, 9.88, 3.79], [6.87, 9.6, 10.23], [8.69, 2.15, 3.93], [1.82, 8.84, 3.92], [6.85, 3.83, 4.23], [3.92, 10.49, 6.81], [2.79, 10.09, 1.63], [2.62, 7.12, 2.16], [2.47, 2.21, 6.91], [4.32, 0.14, 10.05], [9.63, 10.33, 8.18], [7.92, 6.33, 7.24], [4.94, 8.15, 2.13], [8.68, 0.14, 5.81], [6.33, 0.17, 8.01], [5.03, 1.36, 2.59], [4.13, 9.38, 4.19], [1.2, 6.67, 10.56], [0.32, 7.5, 8.03], [8.51, 4.71, 9.3], [3.66, 6.22, 8.49], [0.28, 9.37, 0.4], [2.86, 2.83, 2.38], [9.35, 5.97, 0.67], [2.35, 5.05, 6.55], [4.37, 5.48, 3.73], [9.39, 8.06, 9.75], [7.47, 0.78, 1.93], [6.33, 6.47, 9.8], [6.98, 8.66, 6.15], [9.33, 4.85, 2.92], [6.02, 0.73, 5.26], [2.71, 0.73, 4.42], [0.12, 3.74, 10.44], [9.43, 4.49, 5.64], [9.12, 0.82, 10.56], [1.26, 10.15, 6.06], [6.4, 1.95, 10.5], [1.15, 4.74, 1.82], [1.3, 5.96, 4.39], [2.55, 3.75, 9.21], [10.81, 1.67, 6.82], [5.27, 8.34, 8.23], [6.69, 5.66, 1.77], [2.98, 7.89, 6.23], [4.22, 8.43, 10.48], [0.18, 4.04, 7.71], [0.44, 1.73, 1.73], [10.57, 10.27, 3.26], [4.38, 2.94, 4.87], [3.97, 5.62, 0.28]], "W": [[0.42, 8.13, 9.91], [5.55, 9.9, 9.11], [1.37, 2.76, 8.19], [8.23, 6.41, 2.22], [2.95, 9.59, 5.63], [4.61, 6.78, 9.9]], "Zn": [[1.9, 6.64, 7.53], [6.6, 2.3, 8.59], [4.78, 6.18, 2.01], [0.6, 4.53, 5.64], [0.92, 10.65, 1.82], [8.22, 6.66, 9.11], [8.94, 0.35, 3.24], [5.01, 1.14, 0.73], [3.12, 6.13, 5.11], [2.79, 9.86, 10.56], [6.57, 8.96, 2.55], [6.71, 1.71, 3.66], [8.97, 4.24, 7.49], [4.66, 1.49, 6.52], [10.77, 1.79, 10.73], [8.82, 9.9, 9.93], [3.92, 4.35, 7.57], [1.11, 1.34, 5.36], [8.52, 7.27, 5.7], [1.85, 4.82, 10.7], [6.13, 7.06, 6.9], [10.71, 9.17, 7.06]]}}, "density": {"method": "The volume that VASP's r²SCAN+rVV10 gave after the learned potential's quench.", "known_error": "It was 4% from the measured density (root mean square) in 45 oxide glasses and dense films.", "g_per_cm3": 5.62}, "thermal_conductivity": {"method": "Calculated by the harmonic theory of Allen and Feldman, in r²SCAN+rVV10 without spin, by our plane-wave PAW DFT code. That relaxed the cell's atoms again at its volume, to 0.003 eV/Å, and found its force constants by perturbation theory, at 500 eV and Γ. They were interpolated to 4×4×4 wavevectors, with the long-ranged forces of the Born charges. A mode's diffusivity sums its couplings to the others by the heat flux, and we gave that sum's delta function a Gaussian's standard deviation of 0.98 meV, which is four spacings of the lower half of the modes. The modes have Bose–Einstein statistics, and the structure is frozen at every temperature. Anharmonicity, the long free paths of sound waves, any electrons' heat and a film's interfaces are left out.", "known_error": "It usually reads low, and it failed its check on films. For about 55 bulk oxide glasses at room temperature, it gave a median 0.8 of the measured value, and 0.65 to 1.1 for eight in ten. About a quarter of those were measured as diffusivities, which we multiplied by our own heat capacities. For 19 oxide and nitride films the median was 0.8 too, but that range was 0.5 to 1.6, and it predicted the changes between one laboratory's films no better than assuming none. In–Zn and In–Ga–Zn oxides read 0.45 to 0.75, and no oxide of Hf or Zr could be checked. Other temperatures are nearly unchecked, and the cold values can be much lower still, as Si₃N₄'s was at 100 K.", "at_300_k_w_per_m_k": 0.65, "along_x_y_and_z_at_300_k_w_per_m_k": [0.623, 0.661, 0.666], "by_temperature_w_per_m_k": {"100 K": 0.398, "150 K": 0.505, "200 K": 0.571, "250 K": 0.617, "300 K": 0.65, "400 K": 0.692, "500 K": 0.717, "600 K": 0.732}}, "dielectric_response": {"method": "Perturbation theory in r²SCAN+rVV10 by our DFT code, on a shifted 2×2×2 mesh, with the ions' part from the harmonic modes at Γ. One soft mode can dominate that part in a cell.", "known_error": "These weren't themselves checked against measurements. In 356 oxide cells both constants were a median 2% above those of a method in VASP, whose static constant erred by about 25% against measured oxides. That one was 1.6 to 1.8 times too high for five of nine films with much La or Zr, and only 0.4 to 0.6 of the four highest measured constants, those of Nb₂O₅, SrTa₂O₆, LaLuO₃ and a bismuth borate.", "electronic_dielectric_constant": 3.68, "static_dielectric_constant": 11.4, "mean_born_charges_e": {"Ge": 3.39, "O": -1.88, "W": 4.98, "Zn": 2.25}}, "run_times": ["r²SCAN+rVV10 relaxation, perturbation theory with a field and Allen–Feldman sums in our DFT code (101 atoms): 578 s on 16 vCPUs (AMD EPYC)."]}